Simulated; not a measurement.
{"step": "CH3NC(CH3)NCH2* → CH3NC(CH3)NCH* + H*", "face": "CoSi(100)", "about": "Part of a network of reactions for the thermal atomic layer deposition of CoSi on itself. The slab was cut from the crystal at rev-vdW-DF2's lattice (a = 4.419 Å), and is 7.5 Å thick, with its lowest 50% of atoms held and Co and Si outermost. In rev-vdW-DF2 it had the lowest surface energy, by only 1 to 3%, of 29 endings of 6 low-index faces that aren't polar, each in its smallest cell, at chemical potentials midway between those of the film's equilibria with its two neighbouring solids. In rev-vdW-DF2's tests of this slab with Cl, CO and an adatom, a finer k-mesh than the energies' moved an energy of adsorption by up to 0.008 eV (0.5%), a wider cell (where the site was the same) by 0.005 eV (0.3%), and more held layers by 0.01 eV (0.7%), where the percentages are of those energies' mean size. The clean slab has no moment in rev-vdW-DF2, but r²SCAN+rVV10 has a magnetic state that is 20 meV an atom lower, which isn't used.", "method": "Plane-wave PAW DFT in our DFT code. rev-vdW-DF2 made the structures and vibrations, from starts that learned potentials proposed, and r²SCAN+rVV10, optB88-vdW and RPBE are single points on those structures. optB88-vdW is close kin to rev-vdW-DF2, so their agreement shows little, and RPBE has no dispersion, so it binds large fragments too weakly. A star marks what is adsorbed. Each fragment is alone in its cell on a clean face, where a film that grows is crowded and rough. Energies are electronic, with no zero-point energy unless they say so. The slab is Co48Si48, with its lowest 48 atoms held, in a cell of 1.17 nm² by 25 Å, with a dipole correction. Its k-mesh is 2×2 shifted for structures and 3×3 for energies, which are extrapolated from a Gaussian smearing of 0.2 eV. Each energy had a search for lower electronic states. rev-vdW-DF2's also tested for a magnet, and the other methods have spin only where it found one. Wavenumbers are with the slab held still, so by the reduced mass the stretch of a bond to one of its atoms is too low, by up to about half where that atom is much the lighter. Reactants and products are each at their lowest found, and apart, from runs that aren't among those timed here. Free molecules and solids were relaxed in rev-vdW-DF2 too, in cells and meshes of their own, and each method has one cutoff for them and the slab. Atoms count as bonded within 1.22 times the sum of their covalent radii plus 0.1 Å, and hollows of different stacking aren't told apart.", "search": "The learned potential PET-MAD began 18 scans and 40 guesses with the bonds half made, and refined the lowest, which it also tried at 24 other places. Another learned potential climbed from 32 copies of the lowest tops. DFT tried 2 of the lowest paths, and a lower one may exist. Moves between sites and conformers are taken to be faster than the step. One calculator jumped between all these structures, which is the likely cause of any warning on its trajectory's energy.", "known_errors": ["Against 15 barriers of small molecules on Ru, Rh, Ir and NiAl, derived from measurements (three are those of functionals that match molecular beams, one of them RPBE), the mean absolute error was 0.41 eV (46% of the mean size) in rev-vdW-DF2, 0.50 (55%) in r²SCAN+rVV10, 0.35 (39%) in optB88-vdW and 0.16 (18%) in RPBE. On average rev-vdW-DF2 put the 7 from the gas 0.56 eV (77%) too low, the 5 splittings on the surface 0.29 eV (31%) too low and the 3 recombinations 0.28 eV (22%) too high. In rev-vdW-DF2, 29 differences between them of over 0.2 eV (0.87 on average) were 58% off, and 86% had the right sign. So rev-vdW-DF2 missed our pass mark (0.2 eV and 25%, with differences under 50% off and 85% right in sign). RPBE met it. Trends between faces are barely tested. No measured case had a halogen, a precursor or a large ligand, or was on Mo or a silicide.", "A random 162 steps were searched again on PET-MAD alone, about three times as hard and from another seed. In rev-vdW-DF2 its top was over 0.1 eV lower (about 14% of a typical barrier) in 24, and that much higher in 11. Only 10 of the lower ones were converged saddles that lead to the products, and those were at most 0.5 eV lower.", "As a test of the program alone, VASP made r²SCAN+rVV10 single points on the same structures for 1099 steps of smaller fragments without spin. Its barriers differed from our DFT code's by a mean 0.004 eV (0.6% of their mean size), and by at most 0.03."], "outcome": "The top is a saddle that was converged on DFT's forces, with a negative curvature along its mode. DFT relaxations from its two sides gave the structures before and after it. Those could stop at 0.05 eV/Å, so either may be a shelf and no true minimum.", "top_above_the_reactants_eV": {"rev-vdW-DF2": 0.89, "r²SCAN+rVV10": 0.84, "optB88-vdW": 0.96, "RPBE": 0.97, "range": "0.13 eV, 14% of their mean size (0.12 eV without RPBE)"}, "top_above_the_free_molecule_eV": {"rev-vdW-DF2": -2.23, "r²SCAN+rVV10": -2.57, "optB88-vdW": -2.17, "RPBE": -0.85, "range": "1.72 eV, 88% of their mean size (0.40 eV without RPBE)", "signs": "agree"}, "reaction_energy_eV": {"rev-vdW-DF2": 0.49, "r²SCAN+rVV10": 0.45, "optB88-vdW": 0.53, "RPBE": 0.52, "range": "0.08 eV, 16% of their mean size (0.08 eV without RPBE)", "signs": "agree"}, "rates": {"about": "By transition-state theory, at kT/h over the highest in free energy of the top and the two sides, with no tunnelling, diffusion or count of equivalent paths. Where two fragments meet, a constant is per site, and is to be multiplied by both coverages. The adsorbate's atoms vibrate harmonically on a rigid slab, with imaginary modes and those under 50 cm⁻¹ raised to that, which understates the entropy of what is loosely bound.", "°C": [200, 300, 400], "forward": {"rev-vdW-DF2_zero_point_change_to_the_top_eV": -0.14, "rev-vdW-DF2_prefactor_over_the_top_at_300_°C_per_s": "1.1e+13", "log10_rate_constant_per_s": {"rev-vdW-DF2": [5.0, 6.4, 7.5], "r²SCAN+rVV10": [5.5, 6.9, 7.9], "optB88-vdW": [4.3, 5.9, 7.0], "RPBE": [4.2, 5.8, 6.9], "range": [1.3, 1.1, 1.0], "range_without_RPBE": [1.2, 1.0, 0.9]}}, "backward": {"rev-vdW-DF2_zero_point_change_to_the_top_eV": -0.01, "rev-vdW-DF2_prefactor_over_the_top_at_300_°C_per_s": "7.8e+12", "log10_rate_constant_per_s": {"rev-vdW-DF2": [8.7, 9.5, 10.0], "r²SCAN+rVV10": [8.8, 9.6, 10.1], "optB88-vdW": [8.4, 9.2, 9.8], "RPBE": [8.2, 9.1, 9.7], "range": [0.6, 0.5, 0.4], "range_without_RPBE": [0.4, 0.4, 0.3]}}, "from_the_gas": {"about": "Of an ideal gas that is trapped at every collision, and then either leaves or takes this step, on 15 sites a nm².", "collisions_per_site_and_s_at_10_Pa": [8800.0, 8000.0, 7400.0], "log10_chance_per_collision": {"rev-vdW-DF2": [0.0, 0.0, 0.0], "r²SCAN+rVV10": [0.0, 0.0, 0.0], "optB88-vdW": [0.0, 0.0, 0.0], "RPBE": [0.0, 0.0, -0.1], "range": [0.0, 0.0, 0.1], "range_without_RPBE": [0.0, 0.0, 0.0]}}}, "in_rev-vdW-DF2": {"apart": {"CH3NC(CH3)NCH2*": "C to 1 Co; N to 1 Si; N to 1 Co", "CH3NC(CH3)NCH*": "C to 1 Co; N to 1 Si; N to 1 Co", "H*": "H to 1 Co and 1 Si"}, "along_the_path": {"before": {"eV_against_the_top_on_the_structures_mesh": -0.83, "parting_C1–H2_Å": 1.1, "bonded": "C to 1 Co; N to 1 Si; N to 1 Co"}, "top": {"eV_against_the_top_on_the_structures_mesh": 0.0, "parting_C1–H2_Å": 1.73, "bonded": "C to 1 Co; H to 1 Co; N to 1 Si; N to 1 Co"}, "after": {"eV_against_the_top_on_the_structures_mesh": -0.08, "parting_C1–H2_Å": 2.39, "bonded": "C to 1 Co; H to 1 Co; N to 1 Si; N to 1 Co"}}, "at_the_top": {"bonds_to_the_slab_Å": {"C1–Co(s)": [1.86], "H2–Co(s)": [1.51], "N4–Si(s)": [1.81], "N10–Co(s)": [1.96]}, "own_bonds_Å": {"C1–N4": 1.36, "N4–C5": 1.38, "C5–C6": 1.5, "C5–N10": 1.31, "N10–C11": 1.47}, "bader_charge_e": -0.83, "bader_charges_e": {"C1": 0.3, "N4": -1.46, "C5": 0.98, "C6": 0.03, "N10": -1.08, "C11": 0.32}, "work_function_eV": {"clean": 4.79, "with_it": 3.6}, "d_band_centre_of_the_bonded_atoms_when_clean_eV": -1.05, "largest_move_of_a_slab_atom_Å": 0.26, "wavenumbers_cm-1": "521i 52 94 110 129 143 198 257 265 323 342 375 443 542 565 577 675 820 894 979 1003 1044 1078 1123 1245 1253 1303 1356 1383 1412 1429 1438 1455 1524 1866 2920 2948 2962 2988 3012 3036 3049", "structure_Å": "C1 0.00 0.00 1.79; H2 0.45 1.62 1.35; H3 -0.34 0.28 2.80; N4 0.81 -1.09 1.70; C5 1.78 -1.56 2.57; C6 1.62 -1.31 4.04; H7 1.87 -2.21 4.62; H8 2.29 -0.50 4.38; H9 0.59 -1.02 4.26; N10 2.82 -2.14 2.01; C11 3.90 -2.61 2.88; H12 3.70 -3.64 3.21; H13 4.83 -2.60 2.32; H14 4.02 -1.97 3.77; Co(s) -0.16 0.90 0.17; Si(s) 0.98 -1.41 -0.07; Co(s) 3.07 -2.40 0.08"}}, "notes": ["No barrier was sought between the gas and its adsorbed state."], "run_times": ["a search for a fragment's poses with the learned potential PET-MAD (110 atoms): 1,658 s on 16 vCPUs (Intel Xeon).", "a search for a step's saddles with the learned potential PET-MAD (110 atoms): 1,177 s on 16 vCPUs (AMD EPYC).", "rev-vdW-DF2 search for a saddle and its ends in our DFT code, with the learned potential PET-MAD choosing the steps (110 atoms): 1,190 s on 16 vCPUs (Intel Xeon).", "rev-vdW-DF2 relaxation of a slab in our DFT code (96 atoms): 26 s on 16 vCPUs (AMD EPYC).", "rev-vdW-DF2 single point on a slab in our DFT code, with a search for lower electronic states, 3 runs (96 to 110 atoms): 18 to 2,237 s each on 16 vCPUs (AMD EPYC, Intel Xeon).", "r²SCAN+rVV10 single point on a slab in our DFT code, with a search for lower electronic states, 2 runs (96 to 110 atoms): 173 to 471 s each on 16 vCPUs (AMD EPYC, Intel Xeon).", "optB88-vdW single point on a slab in our DFT code, with a search for lower electronic states, 2 runs (96 to 110 atoms): 42 to 54 s each on 16 vCPUs (AMD EPYC).", "RPBE single point on a slab in our DFT code, with a search for lower electronic states, 2 runs (96 to 110 atoms): 36 to 53 s each on 16 vCPUs (AMD EPYC).", "searches for saddles and their ends with a learned potential, and not DFT (110 atoms): 22 s on one shared H100.", "rev-vdW-DF2 force constants of an adsorbate by finite differences in our DFT code, 3 runs (110 atoms): 521 to 1,505 s each on 16 vCPUs (AMD EPYC, Intel Xeon)."]}